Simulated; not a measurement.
{"formula": "LuCuO2", "space_group": "R-3m", "property": "lattice thermal conductivity", "of": {"temperature_K": 300}, "method": {"name": "the phonons' Boltzmann equation with three-phonon, four-phonon and isotope scattering, and wave-like tunnelling between branches, on forces from r²SCAN", "program": "The DFT code, phono3py 4.13 and FourPhonon 1.3, with our own scripts for the force constants", "known_error": "In our test of r²SCAN near 300 K on 44 crystals that are bonded in three dimensions, it lay typically 13% above single crystals' measured values and 50% above polycrystals', and one in ten was off by a factor of 2."}, "notes": ["The conductivity is a mean over directions, for the perfect lattice as it is at 0 K, whether or not that survives to this temperature.", "The force constants were fitted to the forces in 108 randomly displaced supercells, with Born charges found by perturbation theory with r²SCAN.", "The strongest bonds set the cubic forces' share, which says little of a loosely held atom.", "The carriers' medians are weighted by the heat that each mode carries, and that of the free path needn't be the product of the other two. These medians follow whichever modes still carry the heat, so more scattering can raise them.", "Branches are counted from the lowest at each wavevector.", "The phonons' mesh has 3,249 wavevectors, and a listed mode's share of the heat is that of all its equivalent wavevectors together. The modes nearest Γ also stand for the longer waves that the mesh misses, so their shares, and those of the lowest frequencies, depend on the mesh.", "The grains' walls are taken to scatter every phonon. The values by axis within one grain include tunnelling.", "The crystal is taken as perfectly ordered, and any mixing of its elements on one kind of site, as in a solid solution, would usually lower the conductivity, and greatly if their masses differ widely.", "Wavevectors q are in the reciprocal axes of the conventional cell.", "The remaining notes are on the crystal's structure and ground state.", "r²SCAN binds monovalent Cu in oxides too weakly against divalent Cu and the metal, by about 0.1 eV for each Cu atom in our test against measurement. So it makes Cu₂O unstable against CuO and Cu, though the real one is stable.", "r²SCAN puts Cu's and Ag's filled d levels too high, so such a compound's gap is typically 0.8 to 1.5 eV too narrow, and can close."], "caution": "Some of these results are doubtful; see the notes after them.", "structure": {"cell": {"a": 3.427, "c": 17.074}, "sites": [["Lu", "3a", 0, 0, 0], ["Cu", "3b", 0, 0, 0.5], ["O", "6c", 0, 0, 0.3937]], "relaxed_in": "r²SCAN", "starting_structure": "a calculated one, made by putting other elements into a structure from the Materials Project or the Crystallography Open Database and relaxing it with the learned potential PET-OMat"}, "values": {"conductivity_W_per_m_K": 20, "conductivity_by_axis_W_per_m_K": {"a": 19, "b": 19, "c": 22}, "isotopically_pure_conductivity_W_per_m_K": 20, "conductivity_in_100_nm_grains_W_per_m_K": 9.0, "conductivity_by_axis_within_one_100_nm_grain_W_per_m_K": {"a": 8.8, "b": 8.8, "c": 9.3}, "frequency_below_which_heat_is_carried_in_100_nm_grains_cm-1": {"50%": 67, "90%": 172}, "percent_of_heat_by_the_lowest_three_branches_in_100_nm_grains": 73, "lattice_thermal_diffusivity_mm2_per_s": 8.6, "isochoric_heat_capacity_MJ_per_m3_K": 2.33, "heat_carriers": {"median_free_path_nm": 170, "median_speed_km_per_s": 2.9, "median_lifetime_ps": 48, "percent_of_heat_capacity_that_carries_half_the_heat": 0.83}, "frequency_below_which_heat_is_carried_cm-1": {"50%": 46, "90%": 123}, "percent_of_heat_by_frequency_cm-1": {"0 to 20": 7, "20 to 40": 27, "40 to 60": 33, "60 to 80": 13, "80 to 100": 6, "100 to 120": 3, "120 to 140": 3, "140 to 160": 2, "160 to 180": 1, "over 180": 4}, "percent_of_heat_by_branch": {"1": 27, "2": 37, "3": 23, "4": 4, "5": 6, "6": 1, "7 to 12": 3}, "modes_that_carry_the_most_heat": [{"branch": 3, "at": "q = (1/19, 0, 0)", "equivalent_wavevectors": 6, "frequency_cm-1": 30, "speed_km_per_s": 4.9, "lifetime_ps": 140, "percent_of_heat": 3.8}, {"branch": 3, "at": "q = (0, 1/19, 1/3)", "equivalent_wavevectors": 6, "frequency_cm-1": 46, "speed_km_per_s": 5.5, "lifetime_ps": 120, "percent_of_heat": 3.7}, {"branch": 3, "at": "q = (1/19, 0, 1/3)", "equivalent_wavevectors": 6, "frequency_cm-1": 45, "speed_km_per_s": 5.5, "lifetime_ps": 110, "percent_of_heat": 3.6}, {"branch": 2, "at": "q = (1/19, 0, 0)", "equivalent_wavevectors": 6, "frequency_cm-1": 17, "speed_km_per_s": 2.9, "lifetime_ps": 380, "percent_of_heat": 3.5}, {"branch": 2, "at": "q = (1/19, 1/19, 1/3)", "equivalent_wavevectors": 12, "frequency_cm-1": 35, "speed_km_per_s": 3.5, "lifetime_ps": 140, "percent_of_heat": 2.9}, {"branch": 2, "at": "q = (1/19, 0, 1/3)", "equivalent_wavevectors": 6, "frequency_cm-1": 26, "speed_km_per_s": 3.3, "lifetime_ps": 230, "percent_of_heat": 2.7}, {"branch": 3, "at": "q = (0, 0, 1/3)", "equivalent_wavevectors": 2, "frequency_cm-1": 42, "speed_km_per_s": 6.3, "lifetime_ps": 130, "percent_of_heat": 2.5}, {"branch": 2, "at": "q = (0, 1/19, 1/3)", "equivalent_wavevectors": 6, "frequency_cm-1": 27, "speed_km_per_s": 3.3, "lifetime_ps": 180, "percent_of_heat": 2.1}], "heat_capacity_weighted_anharmonic_linewidth_percent_of_frequency": 1.5, "cubic_forces_at_classical_thermal_displacements_percent_of_harmonic": 19, "four_phonon_percent_of_heat_carrying_phonons_scattering": 13, "tunnelling_percent_of_conductivity": 0}, "ground_state": {"method": "r²SCAN", "program": "dft", "energy_above_hull_meV_per_atom": 31, "magnetic_order": "none"}, "notes_on_the_results": {"notes": ["The conductivity would be 16% higher without four-phonon scattering, and 1% lower in the relaxation-time approximation.", "Our own correction for the longest sound waves, which phono3py's mesh samples poorly, gives 11% of the conductivity.", "By the fitted force constants, the lowest optical mode at Γ is 113 cm⁻¹, moving the atoms mostly perpendicular to c, with 74% of its kinetic energy on Cu and 26% on Lu; and the lowest mode of the waves that double the cell, at q = (0, 0, 3/2), is 30 cm⁻¹, moving the atoms mostly perpendicular to c, with 86% of its kinetic energy on Lu and 14% on O. Under 40 cm⁻¹ the fit can be off by tens of cm⁻¹, and can hide a weak instability. A mode can be low because its atoms are heavy, so these shares needn't show which atom is held most loosely.", "A separate calculation of its harmonic spectrum, by frozen waves, found no imaginary mode at its own wavevectors."]}, "run_times": {"this_property": ["Drawing of randomly displaced supercells: 1 s on 4 vCPUs (AMD EPYC).", "r²SCAN single point, 112 runs: from 7 s (16 atoms, 2×2×2 k-mesh) to 39 s (32 atoms, 18 k-points) on 4 vCPUs (AMD EPYC), summing to 27 min.", "r²SCAN DFPT permittivity and Born charges with their ground state (4 atoms, 256 k-points, further k-points of its own for the field's response): 15 s on 4 vCPUs (AMD EPYC).", "phono3py and FourPhonon, phonon Boltzmann transport with three-phonon scattering and randomly sampled four-phonon processes, after a fit of force constants to given forces (4 atoms, 3,249 three-phonon q-points): 2.1 min on 16 vCPUs (AMD EPYC).", "Together these used 2.4 vCPU-hours."]}}